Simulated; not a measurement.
{"formula": "LiOsO3", "space_group": "R-3c", "property": "magnetic ground state among collinear orders", "method": {"name": "r²SCAN", "program": "dft", "known_error": "On insulators without a U in our tests, it told rightly whether a magnet has a net moment or is an antiferromagnet in 124 of 135, missed measured ordered moments by 0.4 μB on average, and gave an order to 9 of 22 that really have none. Its competing phases and elements may have used one too. Put on one zero, their energies agreed within 0.13 meV per atom in nine of ten, but about one magnetic run in fifty ended in another state."}, "notes": ["The moments are spins alone, and a site's is that within a sphere whose radius is about 0.4 of its atom's shortest bond. That holds only a third to three quarters of a 4d or 5d ion's spin.", "The values with spin–orbit coupling rest on a further run, with no atom moved and the spins started along c. All the others leave it out.", "A real form can lie above another if it is made at high pressure or temperature. DFT can also misrank two forms, as r²SCAN puts rutile above anatase, and hcp Co above bcc.", "With spin–orbit coupling a gap in r²SCAN is usually too narrow, so it needn't be nearer the real one than the gap without.", "The magnetic orders were compared without spin–orbit coupling, which is strong on Os, and can change which is lowest."], "caution": "Some of these results are doubtful; see the notes after them.", "structure": {"cell": {"a": 5.1, "c": 13.145}, "sites": [["Li", "6a", 0, 0, 0.25], ["Os", "6b", 0, 0, 0], ["O", "18e", 0.3744, 0, 0.25]], "relaxed_in": "r²SCAN", "starting_structure": "a calculated one from the Materials Project"}, "values": {"magnetic_order": "antiferromagnetic", "kind_of_order_is_decided_in_this_method": true, "net_moment_μB_per_formula_unit": 0.0, "site_moments_μB": {"Os": [1.04, -1.04]}, "with_spin_orbit": {"sizes_of_spin_moments_μB": {"Os": 0.98}}, "without_it_on_the_same_k_points": {"sizes_of_spin_moments_μB": {"Os": 1.04}}, "list_of_orders": [{"order": "the ground state's order (spins opposed in all of the Os–Os pairs at 3.67 Å and none at 5.09 Å)", "energy_meV_per_magnetic_atom": -230}, {"order": "spins opposed in 2/3 of the Os–Os pairs at 3.67 Å and 2/3 at 5.09 Å", "energy_meV_per_magnetic_atom": -113}, {"order": "spins opposed in half of the Os–Os pairs at 3.67 Å and 2/3 at 5.09 Å", "energy_meV_per_magnetic_atom": -74}, {"order": "spins opposed in half of the Os–Os pairs at 3.67 Å and none at 5.09 Å", "energy_meV_per_magnetic_atom": -74}, {"order": "parallel spins (0.5 μB on Os)", "energy_meV_per_magnetic_atom": 0}]}, "ground_state": {"method": "r²SCAN", "program": "dft", "energy_above_hull_meV_per_atom": 7}, "notes_on_the_results": {"notes": ["By their coarse meshes of k-points, the list's energies can be several meV off.", "The crystal lies 7 meV per atom above another structure of this formula, one from the Materials Project in space group R3c.", "Spins are opposed in all of the Os–Os pairs at 3.67 Å and in none at 5.10 Å. The spins form alternating (001) layers, 2.2 Å apart. The pairs that O bridges at over 140° are Os–O–Os at 3.67 Å (142°), all opposed.", "This is the lowest state found from 12 collinear starts. The list's distances and energies, per Os, are from rougher runs with fewer k-points, on the structure relaxed from parallel spins. With the two compared states relaxed and with the full k-points, this state lies 233 meV per Os below parallel spins. The list leaves out further states, from −28 up. In the list, the states at −113 and 0 are metals.", "Without a U, the gap in r²SCAN of a compound with moments on an open d shell can be several times too narrow."]}}